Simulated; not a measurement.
{"formula": "WCl6", "space_group": "P-3m1", "property": "Bader charges", "method": {"name": "r²SCAN+rVV10, with Bader's analysis of the density", "program": "our DFT code", "known_error": "In our tests on over 100 crystals, our DFT code's and VASP's mean charges of an element differed by 0.01 e in the median, and by about 0.3 e at most, in perchlorates, where our DFT code's match a calculation with all the electrons."}, "notes": ["A Bader charge is not an oxidation state: in a salt it's usually smaller, and in an alloy it also counts how the atoms share the space.", "Our own script averages the atoms' charges, and gives any maximum of the density on a bond between two like atoms of a non-metal or metalloid to those atoms.", "The values leave out spin–orbit coupling."], "caution": "The crystal's structure or ground state is in some doubt; see the notes after the results.", "values": {"mean_charges_e": {"W": 2.51, "Cl": -0.42}, "mean_basin_volumes_Å3": {"W": 10.7, "Cl": 27.6}}, "structure": {"cell": {"a": 10.423, "c": 5.618}, "sites": [["W", "1a", 0, 0, 0], ["W", "2d", "1/3", "2/3", 0.4877], ["Cl", "6i", 0.1037, 0.8963, 0.2353], ["Cl", "6i", 0.2297, 0.7703, 0.7234], ["Cl", "6i", 0.437, 0.563, 0.2521]], "relaxed_in": "r²SCAN+rVV10", "starting_structure": "a calculated one from the Materials Project"}, "ground_state": {"method": "r²SCAN+rVV10", "program": "our DFT code", "energy_above_hull_meV_per_atom": 0, "magnetic_order": "none"}, "notes_on_the_results": {"notes": ["The remaining notes are on the crystal's structure and ground state.", "In our tests on crystals of molecules, so narrow a gap in r²SCAN+rVV10 was typically 25 to 40% narrower than HSE06's."]}, "run_times": {"this_property": ["Our DFT code, r²SCAN+rVV10 single point with Bader charges (21 atoms, 84 k-points): 21 s on 16 vCPUs (Intel Xeon)."]}}